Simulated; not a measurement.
{"formula": "CsYTeSe", "space_group": "R3m", "property": "effective masses", "method": {"name": "r²SCAN+rVV10 without spin–orbit coupling or phonons, as the bare bands' conductivity masses, averaged over each edge's carriers at 300 K", "program": "The DFT code and BoltzTraP2 26.3.1", "known_error": "In our tests against HSE06 with spin–orbit coupling, r²SCAN's mean masses were 8% off for the electrons of 12 semiconductors and 13% off for the holes of nine, which were mostly too light."}, "notes": ["A carrier's mass is the harmonic mean over directions.", "The distance to the next band is the least at one k-point, among the states within 0.1 eV of the edge.", "Spin–orbit coupling on its heavy atoms can change the masses markedly.", "Spin–orbit coupling splits a degenerate valence top, and can make the holes' density-of-states mass lighter.", "Values are capped at 50 mₑ. A heavier mass is only rough, and the interpolation's noise can make it far too light.", "Coordinates of k are in the reciprocal axes of the conventional cell.", "The remaining notes are on the crystal's structure and ground state.", "The gap in r²SCAN+rVV10 is typically 20 to 30% too narrow, by our tests.", "With spin–orbit coupling a gap in r²SCAN+rVV10 is usually too narrow, so it needn't be nearer the real one than the gap without."], "caution": "Some of these results are doubtful; see the notes after them.", "values": {"electron_mass_mₑ": 0.54, "electron_masses_by_direction_mₑ": {"in the ab plane": 0.43, "along c": 1.1}, "electron_density_of_states_mass_mₑ": 1.4, "effective_density_of_conduction_states_at_300_K_per_cm3": 4.3e+19, "conduction_bottom_at": "zone-boundary point k = (0, 0.5, 1)", "distance_to_the_next_conduction_band_eV": 1.46, "hole_mass_mₑ": 0.76, "hole_masses_by_direction_mₑ": {"in the ab plane": 0.51, "along c": "over 50"}, "hole_density_of_states_mass_mₑ": 2.8, "effective_density_of_valence_states_at_300_K_per_cm3": 1.2e+20, "valence_top_at": "Γ", "distance_to_the_next_valence_band_eV": 0.0}, "structure": {"cell": {"a": 4.331, "c": 26.116}, "sites": [["Cs", "3a", 0, 0, 0], ["Y", "3a", 0, 0, 0.1596], ["Te", "3a", 0, 0, 0.5617], ["Se", "3a", 0, 0, 0.769]], "relaxed_in": "r²SCAN+rVV10", "starting_structure": "a calculated one from the Alexandria database"}, "ground_state": {"method": "r²SCAN+rVV10", "program": "dft", "energy_above_hull_meV_per_atom": 34, "magnetic_order": "none"}, "notes_on_the_results": {"notes": ["Holes, whose edge lies at Γ: 0.51 mₑ in the ab plane and 560 along c, with a harmonic mean of 0.76. Their density-of-states mass, with all bands and valleys, is 2.84 mₑ. Two bands meet at the edge, to within 5 meV.", "With spin–orbit coupling the valence top is at a point near k = (0, 0, 0.75), so the holes' masses may differ from these."]}, "run_times": {"this_property": ["r²SCAN+rVV10 single point with band energies, 5 runs (4 atoms, 81 k-points): from 7 s (bands at 1 k-point) to 37 s (bands at 252 k-points) on 4 vCPUs (Intel Xeon), summing to 2.0 min.", "r²SCAN+rVV10 single point with band energies, 2 runs (4 atoms, 81 k-points, bands at 320 k-points): 11 to 15 s each on 16 vCPUs (Intel Xeon).", "BoltzTraP2, band interpolation and Boltzmann transport (4 atoms, 3 bands, 727 irreducible k-points): 23 s on 4 vCPUs (Intel Xeon).", "Together these used 17 vCPU-minutes."]}}